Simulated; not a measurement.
{"formula": "C3H9BF3P", "space_group": "P2_1/m", "property": "spin–orbit splittings at the band edges", "method": {"name": "r²SCAN with spin–orbit coupling", "program": "dft", "known_error": "In our tests on 11 semiconductors with no atom heavier than tellurium, r²SCAN's split-off energies were typically 5% under the measured ones (in Carrier and Wei, arXiv:cond-mat/0403409), while its gaps are usually too narrow, and its spin splittings have had only one test against measurement (Sakano et al., arXiv:1205.3005)."}, "notes": ["The bands, and so the gap, were made self-consistent with spin–orbit coupling, with no atom moved.", "The crystal has an inversion, which with time reversal keeps every level twofold, so no band's spins are split.", "Coordinates of k are in the reciprocal axes of the conventional cell.", "The remaining notes are on the crystal's structure and ground state.", "In a crystal of molecules, the gap in r²SCAN+rVV10 was typically 35 to 45% narrower than by G₀W₀ in our tests."], "values": {"r²SCAN_gap_without_the_coupling_eV": 6.73, "r²SCAN_gap_with_the_coupling_eV": 6.73, "valence_top_at": "zone-boundary point k = (0, 0, 0.5)", "conduction_bottom_at": "zone-boundary point k = (0.5, 0, 0)", "valence_spin_splitting_meV": 0, "valence_spin_splitting_coefficient_α_eV_Å": 0, "conduction_spin_splitting_meV": 0, "conduction_spin_splitting_coefficient_α_eV_Å": 0}, "structure": {"cell": {"a": 5.693, "b": 8.876, "c": 6.605, "beta": 114.44}, "sites": [["C", "2e", 0.2244, 0.25, 0.4212], ["C", "4f", 0.2618, 0.5878, 0.7409], ["H", "2e", 0.2278, 0.25, 0.5875], ["H", "4f", 0.1773, 0.4856, 0.7735], ["H", "4f", 0.2428, 0.5881, 0.5696], ["H", "4f", 0.3239, 0.1501, 0.401], ["H", "4f", 0.4657, 0.5921, 0.8536], ["B", "2e", 0.8937, 0.25, 0.9035], ["P", "2e", 0.898, 0.25, 0.2117], ["F", "2e", 0.1502, 0.25, 0.9278], ["F", "4f", 0.2322, 0.6204, 0.2079]], "relaxed_in": "r²SCAN+rVV10", "starting_structure": "a measured one from the Crystallography Open Database"}, "ground_state": {"method": "r²SCAN+rVV10", "program": "dft", "energy_above_hull_meV_per_atom": 0, "magnetic_order": "none"}, "notes_on_the_results": {"notes": ["Without the coupling, neither edge is a threefold level that lies clear of the other bands, so no split-off energy is given.", "The remaining notes are on the crystal's structure and ground state.", "Its volume ends 7% smaller than in the measured structure from which it began. The calculation leaves out thermal and zero-point expansion."]}, "run_times": {"this_property": ["r²SCAN single point (34 atoms, 32 k-points): 14 s on 4 vCPUs (AMD EPYC).", "r²SCAN single point (34 atoms, 144 k-points): 9 s on 16 vCPUs (AMD EPYC).", "r²SCAN single point with band energies, 3 runs (34 atoms, 32 k-points): from 5 s (bands at 10 k-points) to 8 s (bands at 80 k-points) on 16 vCPUs (AMD EPYC), summing to 19 s.", "r²SCAN+SOC single point with band energies (34 atoms, 32 k-points, with a search for the band edges over many further k-points): 15 s on 16 vCPUs (AMD EPYC).", "Together these used 12 vCPU-minutes."]}}